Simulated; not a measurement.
{"formula": "LiPb", "space_group": "Pm-3m", "property": "orbital make-up of the electronic states", "method": {"name": "r²SCAN, with Löwdin's projections of the states", "program": "our DFT code", "known_error": "In our tests on 61 crystals, our DFT code and VASP agreed within 0.05 eV on a centre and 1 point on a share nine times in ten, but another choice of orbitals often changes a share by 10 to 60% of itself, and typically moves a centre by 0.1 eV, or by 0.3 for an early metal's d and 0.7 for a metal's p."}, "notes": ["Our DFT code projects the states on free atoms' orbitals, made orthogonal by Löwdin's method, and our own script averages over energy, so counts and shares are approximate.", "A shell's centre is the mean energy of the middle 80% of its filled states, over all its element's atoms, and its marks are the means around their 10% and 90% points. Its count includes its share of the bonds, so a formally empty shell has one too.", "Energies are from the Fermi level, and states are counted down to −17 eV. A shell may have gaps between its marks, so its centre is a mean and needn't be a level. Weight in a distant band can pull a mark far out, and the centre too.", "Densities of states are of both spins, and are converged to about 5%, except beside narrow peaks and in dips. Those at the Fermi level are averaged over about 0.1 eV, so beside a steep edge they take in its tail.", "The rest of the states lies in shells that aren't named, such as most elements' outer s, or in no orbital, as between the atoms. Most metals' empty p shells aren't projected on, so their neighbours' counts and shares take in part of that weight.", "These states are calculated without spin–orbit coupling, which would split Pb 6p."], "structure": {"cell": {"a": 3.54}, "sites": [["Li", "1a", 0, 0, 0], ["Pb", "1b", 0.5, 0.5, 0.5]], "relaxed_in": "r²SCAN", "starting_structure": "a measured one from the Crystallography Open Database"}, "values": {"filled_shells": {"Pb 6s": {"electrons_per_atom": 1.7, "centre_eV": -8.46, "lower_mark_eV": -10.0, "upper_mark_eV": -4.0}, "Pb 6p": {"electrons_per_atom": 2.9, "centre_eV": -2.13, "lower_mark_eV": -5.5, "upper_mark_eV": -0.5}}, "states_at_the_fermi_level_per_eV_per_atom": 0.32, "mean_states_per_eV_per_atom_in_ranges_from_the_fermi_level": {"−1.5 to 0 eV": 0.37, "−0.3 to 0 eV": 0.33, "0 to 0.3 eV": 0.32, "0 to 1.5 eV": 0.31}, "shares_at_the_fermi_level_percent": {"Pb 6p": 82, "Pb 6s": 11, "the rest": 7}, "states_at_the_fermi_level_per_eV_per_atom_of_its_element": {"Pb 6s": 0.071, "Pb 6p": 0.53}}, "ground_state": {"method": "r²SCAN", "program": "our DFT code", "energy_above_hull_meV_per_atom": 0, "magnetic_order": "none"}, "notes_on_the_results": {"notes": ["Within 1.5 eV of the Fermi level the density of states, per eV and atom and averaged over about 0.1 eV, is highest (0.42) at −1.35 eV. Within 1.5 eV of the Fermi level it is lowest (0.29) at +1.35 eV.", "The remaining notes are on the crystal's structure and ground state.", "The crystal's relaxation began in space group R-3m with 2 atoms in the primitive cell, and ended within 0.03 Å of the higher symmetry of space group Pm-3m."]}, "run_times": {"this_property": ["Our DFT code, r²SCAN single point with density of states (2 atoms, 10×10×10 k-mesh, 19×19×19 k-mesh for the density of states): 4 s on 4 vCPUs (AMD EPYC)."]}}